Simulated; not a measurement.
{"material": "amorphous SiO₂/largely crystalline HfO₂ with an oxide layer of 75% Sr and 25% V", "family": "dipole layers between amorphous silica and largely crystalline hafnia", "design": {"dopant": "V", "codopant": "Sr", "share": 75}, "added_cations_1e14_per_cm2": {"Sr": 5.44, "V": 1.81}, "method": "Learned potentials made this structure. NEP89 quenched the two films, and PET-MAD relaxed them, and then, with every mass set to 25 u, melted the middle of the stack at 5000 K, held it at 3200 K for 4.5 ps, cooled it to 1400 K in 9 ps and then to 100 K, and relaxed it. r²SCAN at 500 eV (PAW, Γ point, dipole correction) then relaxed it for up to 12 steps, towards 0.12 eV/Å. Atoms tagged 0 stayed where the potentials put them, and those tagged 2 moved as one body. The undoped stacks' and crystalline oxides' values were calculated beforehand in the DFT code, with the same PAW files. A threshold shift is the vacuum step of a blank, which is the same stack with a layer of HfO₂, less this stack's.", "check_against_measurements": "This method missed its check: for six elements, differences between mean shifts were 0.32 V off, where 0.25 was allowed and predicting no change gives 0.44. That supports a large change's direction, and not its size. The other quantities are unchecked. Measured with Sr alone, in other stacks: the most negative of five caps of unknown dose (Kirsch et al., Applied Physics Letters, 2008), whose shifts were 0.25 to 0.6 V in size (Sivasubramani et al., VLSI Symposium 2007). No measured shift was compared for V.", "limits": "There is no silicon channel, gate metal or fixed charge, and the layer was put at the interface by hand. The potentials have no explicit long-range electrostatics. PET-MAD's energies favour large dipoles more than r²SCAN's do, so it probably exaggerates differences between layers. The slab's free faces can set its gap. The melt's height is fixed by an assumed volume for each oxide, which the added thickness mostly repeats.", "note": "This is one small glass. Its step scatters from glass to glass by 0.6 to 1.2 V, depending on the layer, so only the mean of many is a prediction. A state's shares are as the DFT code divides it among the atoms, and another division would give other shares.", "zero_of_the_shifts": "The blank only adds HfO₂ to HfO₂, which should shift nothing, yet its vacuum step lies 0.26 ± 0.05 V from that of the stack with no layer, for an unknown cause. So the zero of these shifts is unsure by about that much, and those from the blank were mostly more negative than the measured ones.", "threshold_shift_of_all_cells_V": {"mean": -0.966, "standard_error": 0.083, "cells": 128, "mean_from_the_stack_with_no_layer": -0.702}, "r2SCAN": {"vacuum_step_hafnia_less_silica_eV": -0.773, "slab_gap_eV": 3.067, "highest_filled_state_shares": {"O": 0.95, "Si": 0.0, "Hf": 0.05, "Sr": 0.0, "V": 0.0}, "lowest_empty_state_shares": {"O": 0.28, "Si": 0.0, "Hf": 0.03, "Sr": 0.01, "V": 0.68}, "threshold_shift_V": -1.049, "largest_force_left_eV_per_angstrom": 0.072, "dopants": {"Sr": {"effective_coordination_number": 5.4, "oxygen_bond_angstrom": 2.531, "share_of_its_oxygens_on_Si": 0.45, "share_of_its_oxygens_on_Hf": 0.48}, "V": {"effective_coordination_number": 3.89, "oxygen_bond_angstrom": 1.718, "share_of_its_oxygens_on_Si": 0.12, "share_of_its_oxygens_on_Hf": 0.5}}, "Si_O_Si_bridges": 44, "oxygens_on_one_Si": 8, "O_O_bonds": 0}, "structure_from_the_learned_potentials": {"cell_angstrom": [10.5, 10.5, 29.0], "elements": "O O Si O O O O O O Si Si Si Si O O Si O Si O O O Si Si O O Si O O Si O O O O Si O Si Si O O Si O O O O O O O O Si O O O Si O O O O Si Si Si Si O Si Si O O O O O Si O O Hf O O Hf O Hf Hf O O O Hf Hf O O Hf O Hf O Hf O O O Hf O Hf O O O O O Hf O O O O O O O O O O O O O O O O Hf O O Hf Hf O O O Hf O O Hf Hf O O O Hf O O Hf Hf O Hf Hf Hf Sr O O O O O O O Sr V Sr Sr Sr O V O O Sr O", "tags": "1100100101001000111011101110101010011110011010010110010101100001001110102121212121212111222222121111122122221112111121111112112222112222122121221111111111111111111", "positions_angstrom": [[1.957, 1.362, 13.874], [4.643, 8.63, 9.776], [0.344, 5.976, 6.071], [9.718, 9.804, 5.26], [6.605, 3.421, 10.158], [4.152, 6.838, 7.758], [7.251, 0.693, 5.144], [8.555, 7.11, 10.998], [0.529, 8.757, 7.378], [5.356, 9.903, 10.561], [0.458, 9.596, 8.751], [3.5, 6.407, 6.331], [7.423, 3.317, 11.541], [6.832, 5.11, 6.621], [0.654, 3.058, 7.803], [5.507, 4.121, 6.49], [6.678, 10.331, 9.645], [9.431, 8.469, 11.036], [7.972, 5.559, 9.037], [6.113, 8.684, 7.764], [3.031, 1.731, 8.22], [5.198, 4.012, 9.591], [8.993, 5.649, 10.33], [4.323, 5.068, 5.874], [0.385, 8.064, 11.641], [1.88, 8.576, 11.205], [4.091, 3.102, 10.323], [5.189, 3.599, 7.998], [1.453, 1.932, 8.565], [5.562, 2.706, 5.618], [0.028, 5.426, 10.126], [8.28, 10.356, 7.347], [7.999, 1.824, 11.891], [6.818, 10.139, 8.031], [4.544, 0.043, 5.228], [3.404, 1.769, 9.831], [5.997, 5.15, 13.557], [7.2, 6.041, 13.982], [9.635, 9.207, 9.601], [5.759, 1.071, 5.781], [3.595, 9.379, 7.378], [4.18, 0.54, 10.406], [2.992, 7.407, 11.391], [9.48, 6.137, 7.001], [2.129, 9.856, 12.186], [8.721, 3.647, 7.352], [3.735, 7.748, 5.369], [1.731, 9.131, 9.678], [0.486, 8.895, 5.744], [1.771, 2.061, 10.198], [8.608, 4.415, 11.425], [1.92, 6.02, 6.549], [4.563, 8.34, 8.182], [10.337, 0.865, 12.579], [1.916, 9.595, 5.3], [6.403, 3.719, 12.757], [0.292, 7.362, 5.175], [3.822, 5.969, 11.482], [8.732, 0.53, 12.672], [8.717, 0.44, 5.876], [3.476, 9.358, 5.75], [0.119, 4.393, 5.592], [10.071, 3.192, 6.587], [1.13, 0.048, 13.291], [9.642, 1.796, 5.874], [0.574, 0.648, 8.374], [4.721, 5.483, 10.169], [2.765, 4.963, 12.118], [8.034, 0.349, 14.101], [8.234, 5.179, 7.488], [8.607, 9.522, 11.977], [5.866, 0.78, 7.377], [6.64, 5.957, 22.329], [8.498, 2.973, 18.14], [4.892, 7.07, 22.038], [6.831, 7.011, 18.29], [6.639, 4.584, 23.801], [5.075, 4.581, 19.71], [1.393, 3.293, 23.429], [8.57, 8.3, 17.998], [3.142, 4.584, 23.8], [6.666, 0.505, 20.07], [8.392, 8.543, 23.425], [4.724, 4.01, 16.667], [1.394, 9.798, 21.843], [6.649, 3.221, 19.866], [8.376, 4.362, 19.702], [1.081, 3.989, 14.361], [3.14, 5.957, 22.327], [3.141, 9.834, 23.801], [10.142, 0.71, 22.325], [10.141, 4.586, 23.802], [3.142, 2.143, 23.856], [6.642, 7.393, 23.854], [1.318, 9.586, 19.701], [1.393, 4.548, 21.845], [10.083, 7.035, 18.67], [1.517, 2.847, 18.613], [10.092, 8.478, 20.081], [5.897, 5.148, 17.846], [10.095, 0.545, 20.205], [8.39, 4.548, 21.846], [8.392, 3.293, 23.429], [1.118, 5.701, 18.226], [10.142, 2.145, 23.853], [3.141, 7.393, 23.852], [4.892, 1.822, 22.039], [10.142, 7.396, 23.853], [8.512, 5.768, 18.227], [3.356, 5.484, 16.792], [10.114, 5.741, 20.261], [8.39, 9.798, 21.841], [6.302, 7.872, 16.424], [0.968, 0.241, 18.106], [4.972, 10.051, 17.931], [3.411, 8.132, 16.386], [8.391, 7.072, 22.038], [3.158, 5.44, 20.024], [6.722, 5.801, 20.198], [6.865, 1.805, 18.388], [6.713, 8.452, 19.793], [8.456, 0.492, 18.092], [10.246, 1.86, 18.579], [6.641, 0.707, 22.329], [10.061, 3.257, 20.081], [4.324, 3.189, 18.557], [10.141, 9.836, 23.795], [1.393, 8.543, 23.425], [4.891, 9.795, 21.844], [1.393, 1.825, 22.038], [8.352, 9.665, 19.679], [1.285, 4.414, 19.74], [4.892, 4.546, 21.843], [6.642, 2.143, 23.855], [6.642, 9.834, 23.8], [4.892, 8.541, 23.428], [5.091, 9.85, 15.156], [8.391, 1.824, 22.038], [3.141, 0.707, 22.329], [2.818, 6.951, 18.086], [1.391, 7.073, 22.037], [4.722, 9.205, 19.806], [10.14, 5.958, 22.329], [4.892, 3.292, 23.427], [6.811, 8.356, 13.604], [4.798, 7.424, 18.607], [3.172, 0.251, 20.127], [5.908, 2.213, 16.648], [3.068, 2.809, 15.891], [0.366, 1.969, 16.199], [5.684, 9.758, 12.091], [1.113, 8.184, 17.935], [5.853, 1.477, 14.201], [4.934, 8.92, 16.519], [0.754, 3.79, 11.73], [2.786, 5.878, 14.458], [9.935, 9.881, 16.297], [0.644, 9.531, 14.385], [1.54, 2.565, 15.126], [5.032, 4.504, 14.709], [4.963, 6.181, 12.69], [3.143, 1.268, 17.828], [2.883, 8.259, 19.802]]}, "structure_after_r2SCAN": {"cell_angstrom": [10.5, 10.5, 29.0], "elements": "O O Si O O O O O O Si Si Si Si O O Si O Si O O O Si Si O O Si O O Si O O O O Si O Si Si O O Si O O O O O O O O Si O O O Si O O O O Si Si Si Si O Si Si O O O O O Si O O Hf O O Hf O Hf Hf O O O Hf Hf O O Hf O Hf O Hf O O O Hf O Hf O O O O O Hf O O O O O O O O O O O O O O O O Hf O O Hf Hf O O O Hf O O Hf Hf O O O Hf O O Hf Hf O Hf Hf Hf Sr O O O O O O O Sr V Sr Sr Sr O V O O Sr O", "tags": "1100100101001000111011101110101010011110011010010110010101100001001110102121212121212111222222121111122122221112111121111112112222112222122121221111111111111111111", "positions_angstrom": [[1.82, 1.673, 13.559], [4.653, 8.648, 9.776], [0.344, 5.976, 6.071], [9.718, 9.804, 5.26], [6.585, 3.43, 10.145], [4.152, 6.838, 7.758], [7.251, 0.693, 5.144], [8.598, 7.074, 10.99], [0.529, 8.757, 7.378], [5.368, 9.936, 10.543], [0.458, 9.596, 8.751], [3.5, 6.407, 6.331], [7.409, 3.332, 11.523], [6.832, 5.11, 6.621], [0.654, 3.058, 7.803], [5.507, 4.121, 6.49], [6.698, 10.34, 9.638], [9.434, 8.454, 11.026], [7.978, 5.548, 9.035], [6.113, 8.684, 7.764], [3.033, 1.75, 8.186], [5.191, 4.046, 9.58], [9.023, 5.623, 10.311], [4.323, 5.068, 5.874], [0.398, 8.121, 11.658], [1.886, 8.645, 11.201], [4.06, 3.152, 10.297], [5.189, 3.599, 7.998], [1.457, 1.928, 8.55], [5.562, 2.706, 5.618], [0.055, 5.426, 10.07], [8.28, 10.356, 7.347], [7.869, 1.803, 11.903], [6.818, 10.139, 8.031], [4.544, 0.043, 5.228], [3.414, 1.8, 9.795], [6.046, 5.268, 13.478], [7.296, 6.091, 13.908], [9.637, 9.192, 9.591], [5.759, 1.071, 5.781], [3.595, 9.379, 7.378], [4.212, 0.581, 10.353], [3.011, 7.493, 11.407], [9.48, 6.137, 7.001], [2.128, 9.97, 12.118], [8.721, 3.647, 7.352], [3.735, 7.748, 5.369], [1.738, 9.138, 9.658], [0.486, 8.895, 5.744], [1.783, 2.056, 10.176], [8.646, 4.366, 11.377], [1.92, 6.02, 6.549], [4.563, 8.34, 8.182], [10.259, 0.867, 12.386], [1.916, 9.595, 5.3], [6.399, 3.805, 12.72], [0.292, 7.362, 5.175], [3.892, 6.071, 11.444], [8.681, 0.504, 12.597], [8.717, 0.44, 5.876], [3.476, 9.358, 5.75], [0.119, 4.393, 5.592], [10.071, 3.192, 6.587], [1.106, 0.225, 13.162], [9.642, 1.796, 5.874], [0.574, 0.648, 8.374], [4.741, 5.534, 10.113], [2.871, 5.055, 12.109], [8.064, 0.3, 14.064], [8.234, 5.179, 7.488], [8.554, 9.486, 11.933], [5.866, 0.78, 7.377], [6.468, 6.1, 22.119], [8.32, 3.122, 17.955], [4.719, 7.214, 21.828], [6.671, 7.142, 18.094], [6.466, 4.728, 23.591], [4.956, 4.614, 19.52], [1.22, 3.437, 23.219], [8.404, 8.449, 17.788], [2.969, 4.728, 23.59], [6.447, 0.616, 19.84], [8.219, 8.687, 23.214], [4.644, 4.079, 16.461], [1.221, 9.942, 21.632], [6.552, 3.337, 19.757], [8.23, 4.506, 19.504], [1.03, 4.246, 14.261], [2.967, 6.1, 22.116], [2.968, 9.978, 23.591], [9.969, 0.854, 22.115], [9.968, 4.73, 23.591], [2.969, 2.287, 23.645], [6.469, 7.537, 23.644], [1.165, 9.694, 19.497], [1.22, 4.692, 21.635], [9.922, 7.181, 18.462], [1.378, 2.952, 18.45], [9.92, 8.615, 19.872], [5.732, 5.254, 17.682], [9.913, 0.684, 20.006], [8.217, 4.692, 21.636], [8.219, 3.436, 23.218], [0.933, 5.807, 18.013], [9.969, 2.289, 23.643], [2.968, 7.536, 23.641], [4.719, 1.965, 21.828], [9.969, 7.54, 23.642], [8.344, 5.911, 18.03], [3.22, 5.5, 16.686], [9.948, 5.884, 20.049], [8.217, 9.942, 21.631], [6.16, 7.96, 16.199], [0.746, 0.352, 17.906], [4.762, 10.174, 17.686], [3.253, 8.126, 16.138], [8.218, 7.216, 21.827], [3.027, 5.515, 19.748], [6.522, 5.926, 19.986], [6.648, 1.981, 18.198], [6.551, 8.573, 19.593], [8.261, 0.648, 17.902], [10.057, 1.993, 18.411], [6.468, 0.851, 22.118], [9.904, 3.396, 19.887], [4.427, 3.086, 18.348], [9.968, 9.98, 23.584], [1.22, 8.687, 23.215], [4.718, 9.938, 21.634], [1.22, 1.968, 21.828], [8.176, 9.808, 19.466], [1.12, 4.542, 19.531], [4.72, 4.69, 21.633], [6.469, 2.287, 23.644], [6.469, 9.978, 23.59], [4.719, 8.684, 23.217], [4.921, 9.904, 14.981], [8.218, 1.968, 21.827], [2.968, 0.851, 22.119], [2.678, 7.028, 17.919], [1.218, 7.217, 21.826], [4.568, 9.36, 19.595], [9.968, 6.102, 22.119], [4.72, 3.436, 23.217], [6.767, 8.382, 13.599], [4.647, 7.624, 18.319], [2.995, 0.376, 19.899], [5.886, 2.348, 16.331], [3.005, 2.901, 15.695], [0.292, 2.152, 15.97], [5.691, 9.856, 12.078], [0.998, 8.292, 17.767], [5.837, 1.454, 14.011], [4.75, 8.967, 16.341], [0.876, 3.857, 11.699], [2.738, 6.115, 14.39], [9.688, 10.056, 16.079], [0.705, 9.799, 14.359], [1.459, 2.773, 14.933], [4.986, 4.757, 14.597], [5.098, 6.334, 12.559], [2.923, 1.355, 17.599], [2.746, 8.364, 19.632]]}, "run_times": ["melt and quench of 2 cells with the learned potential PET-MAD, 64 runs (163 atoms): 2,560 to 5,248 s each on 4 vCPUs (AMD EPYC, Intel Xeon).", "r²SCAN relaxation, 128 runs (163 atoms): 107 to 1,574 s each on 16 vCPUs (AMD EPYC, Intel Xeon).", "HSE06 single point, 4 runs (163 atoms): 439 to 1,027 s each on 16 vCPUs (AMD EPYC, Intel Xeon)."]}